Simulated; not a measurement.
{"formula": "Sc4Ni2InGe4", "space_group": "C2/m", "property": "electric field gradients and quadrupole couplings", "method": {"name": "r²SCAN", "program": "our DFT code", "known_error": "In our tests on 74 crystals, 83 quadrupole couplings of various elements lay typically 10% from the measured ones, and within 25% four times in five, though small ones can be far off."}, "notes": ["The gradients are for atoms at rest. Vzz is the tensor's principal value of largest size. A coupling is the size of eQVzz/h, for the isotope's tabulated quadrupole moment Q (Stone, IAEA, INDC(NDS)-0833, 2021). A site's number counts its element's sites in the structure's order.", "Spin–orbit coupling is left out, which can move the gradients at and beside In. In our tests it moved some heavy elements' by next to nothing, and Bi's in Bi₂Se₃ by over half.", "The gradient at Ni is less sure than the known error says. In our repeats of gradients over 0.3 × 10²¹ V/m² that passed our other checks, our DFT code's and VASP's sizes differed by over a quarter at 17 of 48 sites of Ni and 12 of 44 of Ir, against 4% of all others."], "caution": "Some of these results are doubtful; see the notes after them.", "structure": {"cell": {"a": 14.792, "b": 3.988, "c": 6.778, "beta": 107.97}, "sites": [["Sc", "4i", 0.3434, 0, 0.0674], ["Sc", "4i", 0.4111, 0, 0.6139], ["Ni", "4i", 0.2221, 0, 0.6172], ["In", "2a", 0, 0, 0], ["Ge", "4i", 0.0691, 0, 0.6594], ["Ge", "4i", 0.1972, 0, 0.2454]], "relaxed_in": "r²SCAN", "starting_structure": "a calculated one, made by putting other elements into a structure from the Materials Project or the Crystallography Open Database and relaxing it with the learned potential PET-OMat"}, "values": {"sites": {"Sc1": {"Vzz_1e21_V_per_m2": -1.97, "asymmetry": 0.77, "isotope": "45Sc", "quadrupole_coupling_size_MHz": 10.5, "highest_NQR_line_MHz": 2.11}, "Sc2": {"Vzz_1e21_V_per_m2": 1.71, "asymmetry": 0.95, "isotope": "45Sc", "quadrupole_coupling_size_MHz": 9.09, "highest_NQR_line_MHz": 1.76}, "Ni": {"Vzz_1e21_V_per_m2": -1.11, "asymmetry": 0.21, "isotope": "61Ni", "quadrupole_coupling_size_MHz": 4.34, "highest_NQR_line_MHz": 2.19}, "In": {"Vzz_1e21_V_per_m2": -4.4, "asymmetry": 0.97, "isotope": "115In", "quadrupole_coupling_size_MHz": 82.1, "highest_NQR_line_MHz": 12.6}, "Ge1": {"Vzz_1e21_V_per_m2": -7.33, "asymmetry": 0.68, "isotope": "73Ge", "quadrupole_coupling_size_MHz": 34.7, "highest_NQR_line_MHz": 5.57}, "Ge2": {"Vzz_1e21_V_per_m2": 10.1, "asymmetry": 0.04, "isotope": "73Ge", "quadrupole_coupling_size_MHz": 47.9, "highest_NQR_line_MHz": 7.99}}}, "ground_state": {"method": "r²SCAN", "program": "our DFT code", "energy_above_hull_meV_per_atom": 0, "magnetic_order": "none"}, "notes_on_the_results": {"notes": ["By Löwdin's projections, In's p orbital along the axis of Vzz holds 0.95 electrons, and the two across it 0.71 each on average. These counts move charge from anions to cations, so they compare only between sites with like neighbours, and to about 0.03 electron. In our tests such counts followed large changes of a gradient, but not always those of about 10%.", "At Sc1, Sc2, Ni, Ge1 and Ge2, a coarser mesh of k-points may change the gradient by up to a quarter, or by 0.04 × 10²¹ V/m² where it is small.", "Where the asymmetry is near 1, Vzz's sign and axis say little."]}, "run_times": {"this_property": ["Our DFT code, r²SCAN single point with electric field gradients, 2 runs (11 atoms): 18 s (512 k-points) and 29 s (1,024 k-points) on 16 vCPUs (AMD EPYC).", "Our DFT code, r²SCAN single point (11 atoms, 512 k-points): 27 s on 16 vCPUs (AMD EPYC).", "Together these used 20 vCPU-minutes."]}}